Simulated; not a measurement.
{"formula": "La3GaAl3", "space_group": "C2/m", "property": "Bader charges", "method": {"name": "r²SCAN, with Bader's analysis of the density", "program": "our DFT code", "known_error": "In our tests on over 100 crystals, our DFT code's and VASP's mean charges of an element differed by 0.01 e in the median, and by about 0.3 e at most, in perchlorates, where our DFT code's match a calculation with all the electrons."}, "notes": ["Sites are numbered by element in the order of the structure's list, and are given only where an element's atoms differ by 0.05 e or more.", "A Bader charge is not an oxidation state: in a salt it's usually smaller, and in an alloy it also counts how the atoms share the space.", "Our own script averages the atoms' charges, and gives any maximum of the density on a bond between two like atoms of a non-metal or metalloid to those atoms.", "Electrons between the atoms, as in an electride, count as an atom's unless the density has a maximum there."], "caution": "The crystal's structure or ground state is in some doubt; see the notes after the results.", "structure": {"cell": {"a": 11.356, "b": 4.664, "c": 15.053, "beta": 109.66}, "sites": [["La", "4i", 0.0387, 0, 0.384], ["La", "4i", 0.0989, 0, 0.9164], ["La", "4i", 0.2502, 0, 0.2226], ["Ga", "4i", 0.2539, 0, 0.6076], ["Al", "4i", 0.3643, 0, 0.4599], ["Al", "4i", 0.396, 0, 0.9261], ["Al", "4i", 0.4492, 0, 0.7643]], "relaxed_in": "r²SCAN", "starting_structure": "a calculated one from the Alexandria database"}, "values": {"mean_charges_e": {"La": 1.17, "Ga": -1.43, "Al": -0.69}, "charges_of_unlike_sites_e": {"La1": 1.23, "La2": 1.15, "La3": 1.13, "Al1": -0.04, "Al2": -1.16, "Al3": -0.88}, "mean_basin_volumes_Å3": {"La": 26.7, "Ga": 28.1, "Al": 26.5}}, "ground_state": {"method": "r²SCAN", "program": "our DFT code", "energy_above_hull_meV_per_atom": 60, "magnetic_order": "ferromagnetic", "kind_of_order_is_decided_in_this_method": false}, "notes_on_the_results": {"notes": ["The remaining notes are on the crystal's structure and ground state.", "The magnetic order is undecided, since the lowest states are too close to rank with confidence. DFT often gives a metal weak moments that the real one lacks, so this one's may not be real."]}, "run_times": {"this_property": ["Our DFT code, r²SCAN single point with Bader charges (14 atoms, 300 k-points, spin-polarised): 77 s on 16 vCPUs (AMD EPYC)."]}}